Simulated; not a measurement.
{"formula": "LuVO4", "space_group": "I4_1/amd", "property": "the phonon spectrum, its stability, and the vibrational entropy and zero-point energy", "method": {"name": "harmonic phonons, starting from the crystal as relaxed in r²SCAN", "program": "dft", "settings": {"functional": "r2SCAN"}, "run_in": "r²SCAN", "as_run": ["Harmonic phonons with r²SCAN, by frozen waves at 4 distinct wavevectors, interpolated by phonopy from a superlattice that is at least 11 Å across. The LO–TO splitting is from Born charges and ε∞ found by perturbation theory with r²SCAN."], "by_quantity": ["standard entropy: r²SCAN, harmonic, at 298 K", "heat capacity: r²SCAN, harmonic, at constant volume, at 298 K", "highest phonon at Γ without LO–TO splitting: r²SCAN, harmonic"], "in_general": "Force constants come from frozen waves, after relaxing the crystal again if the functional is another, and the LO–TO splitting from Born charges. Anharmonicity is left out, so a structure that heat keeps stable can have imaginary modes. Soft modes depend strongly on the cell, and therefore on the functional. Nine in ten simple crystals' entropies lie within 6% of measured ones (76 tests; CRC Handbook; Robie and Hemingway, 1995). The DFT code gives the forces and Born charges. Our own scripts find the force constants and frequencies at the calculated wavevectors. phonopy interpolates between them, and the scripts sum over its modes."}, "notes": ["Harmonic phonons with r²SCAN, by frozen waves at 4 distinct wavevectors, interpolated by phonopy from a superlattice that is at least 11 Å across. The LO–TO splitting is from Born charges and ε∞ found by perturbation theory with r²SCAN.", "Dispersion: every mode's frequency in cm⁻¹ along three lines from Γ, in the reciprocal axes of the conventional cell, up to the wave that doubles the primitive cell. A point with * is interpolated. At ζ = 0 the modes have the field of a long wave along that line."], "structure": {"origin_choice": 2, "cell": {"a": 7.016, "c": 6.215}, "sites": [["Lu", "4a", 0, 0.75, 0.125], ["V", "4b", 0, 0.25, 0.375], ["O", "16h", 0, 0.0631, 0.1996]], "relaxed_in": "r²SCAN", "starting_structure": "a measured one from the Crystallography Open Database"}, "values": {"has_no_imaginary_phonon_by_r²SCAN": true, "lowest_optical_phonon_at_Γ_(negative_if_imaginary)_by_r²SCAN_in_cm⁻¹": 97, "highest_phonon_at_Γ_without_the_LO_shift_by_r²SCAN_in_cm⁻¹": 922, "lowest_phonon_among_the_waves_that_double_the_cell_(negative_if_imaginary)_by_r²SCAN_in_cm⁻¹": 56, "most_imaginary_phonon_(negative_or_0_if_there_is_none)_by_r²SCAN_in_cm⁻¹": 0, "top_of_the_phonon_spectrum_by_r²SCAN_in_cm⁻¹": 978, "mean_phonon_frequency_by_r²SCAN_in_cm⁻¹": 386, "ratio_of_the_lowest_phonon_gap's_upper_edge_to_its_lower_(1_if_there_is_no_gap)_by_r²SCAN": 1.52, "zero-point_energy_by_r²SCAN_in_meV_per_atom": 71.7, "vibrational_entropy_at_298_K_by_r²SCAN_in_J/(K·mol_of_atoms)": 20.3, "harmonic_heat_capacity_at_298_K_by_r²SCAN_in_J/(K·mol_of_atoms)": 18.5}, "notes_on_the_results": {"notes": ["Stability: no mode is imaginary at the wavevectors that were calculated, and the interpolation finds none between them, though it can miss a weak instability to a uniform strain.", "At Γ the optical modes are at 97, 107 (×2), 115, 159 (×2), 182 (×2), 189, 189, 243 (×2), 250 (×2), 267, 269, 316 (×2), 358, 380, 397 (×2), 449, 455, 494, 799 (×2), 828, 841, 857 (×2), 903 and 922 cm⁻¹. That is without the field of a longitudinal wave, with which the highest is 972 cm⁻¹. The whole spectrum's top is 978 cm⁻¹.", "On the zone's boundary, where a wave doubles the cell, the lowest mode at each point is 56 cm⁻¹ at q = (0, 0, 1), 72 cm⁻¹ at q = (1/2, 0, 1/2) and 79 cm⁻¹ at q = (1/2, 1/2, 0). The softest has 68% of its kinetic energy on Lu, 16% on O and 16% on V, and moves the atoms mostly perpendicular to c. Lu moves furthest. Here q is in the reciprocal axes of the conventional cell.", "Branches, with each element's share of their kinetic energy: 28 from 0 to 522 cm⁻¹ (64% O, 21% Lu, 15% V); 8 from 792 to 978 cm⁻¹ (77% O, 22% V). The gap between them is 270 cm⁻¹ wide, and the frequency of its upper edge is 1.52 times that of its lower edge.", "The mean frequency is 386 cm⁻¹. By element it is 127 for Lu, 435 for V and 438 for O. At 298 K the root-mean-square displacement along one axis, averaged over all directions, is 0.068 Å for Lu, 0.065 Å for V and 0.094 Å for O.", "The zero-point energy is 71.7 meV per atom, and the vibrational free energy, with it, is 43 meV per atom at 298 K, −45 at 600 K and −216 at 1000 K. At 298 K the entropy is 20.3 and the heat capacity at constant volume 18.5 J/(K·mol of atoms), which is 74% of 3R. These leave out anharmonicity and thermal expansion.", "Along (ζ, 0, 0), ζ = 0: 0 (×3), 97, 107 (×2), 115, 159 (×2), 182, 189 (×2), 213, 243, 250 (×2), 266, 269, 272, 316, 316, 358, 380, 397 (×2), 449, 455, 494, 799, 828, 841, 857 (×2), 903, 922, 944; ζ = 1/2*: 49, 62, 97, 105, 124, 130, 143, 159, 176, 182, 189, 198, 214, 231, 245, 254, 254, 272, 279, 308, 331, 339, 345, 392, 406, 441, 460, 494, 798, 822, 843, 864, 887, 902, 912, 939; ζ = 1: 56 (×2), 98 (×2), 111 (×2), 165 (×2), 195 (×2), 201 (×2), 231 (×2), 251 (×2), 263 (×2), 293 (×2), 294 (×2), 381 (×2), 412 (×2), 486 (×2), 792 (×2), 868 (×2), 902 (×2), 917 (×2).", "Along (ζ, ζ, 0), ζ = 0: as above; ζ = 1/4*: 42, 65, 88, 107, 108, 123, 124, 160, 172, 184, 188, 196, 212, 223, 250, 251, 267, 277, 280, 312, 320, 343, 377, 377, 400, 452, 455, 490, 805, 827, 840, 857, 876, 905, 914, 943; ζ = 1/2: 79 (×2), 113 (×2), 134 (×2), 160 (×2), 178 (×2), 196 (×2), 205 (×2), 254 (×2), 264 (×2), 310 (×2), 337 (×2), 341 (×2), 433 (×2), 473 (×2), 819 (×2), 847 (×2), 901 (×2), 924 (×2).", "Along (0, 0, ζ), ζ = 0: 0 (×3), 97, 107 (×2), 115, 159 (×2), 182 (×2), 189, 243 (×2), 250 (×2), 266, 269, 295, 316 (×2), 358, 380, 397 (×2), 455, 457, 494, 799 (×2), 841, 857 (×2), 903, 922, 972; ζ = 1/2*: 60 (×2), 82 (×2), 120, 131, 138 (×2), 149, 199 (×2), 212, 216, 249 (×2), 267, 278, 299 (×2), 321 (×2), 331, 348 (×2), 380, 426, 462, 521, 808 (×2), 822, 849 (×2), 904, 913, 976; ζ = 1: 56 (×2), 98 (×2), 111 (×2), 165 (×2), 195 (×2), 201 (×2), 231 (×2), 251 (×2), 263 (×2), 293 (×2), 294 (×2), 381 (×2), 412 (×2), 486 (×2), 792 (×2), 868 (×2), 902 (×2), 917 (×2)."]}, "run_times": {"this_calculation": ["r²SCAN single point, 9 runs (12 atoms, 128 k-points): 12 to 95 s each on 4 vCPUs, summing to 6.4 min.", "r²SCAN single point, 19 runs (24 atoms, 64 k-points): 10 to 29 s each on 16 vCPUs, summing to 5.0 min.", "r²SCAN DFPT permittivity and Born charges with their ground state (12 atoms, 4×4×4 k-mesh, 4×4×4 k-mesh for the density and further k-points of its own for the field's response): 43 s on 4 vCPUs (Intel Xeon).", "phonopy, phonon spectrum and thermal properties from given force constants (12 atoms): 3 s on 4 vCPUs (AMD EPYC).", "phonopy, phonon dispersion from given force constants (12 atoms): 1 s on 4 vCPUs (AMD EPYC).", "Together these used 1.8 vCPU-hours."]}}